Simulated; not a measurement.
{"formula": "InNbO4", "space_group": "P2/c", "property": "lattice thermal conductivity", "of": {"temperature_K": 600}, "method": {"name": "the phonons' Boltzmann equation with three-phonon, four-phonon and isotope scattering, and wave-like tunnelling between branches, on forces from r²SCAN", "program": "The DFT code, phono3py 4.13 and FourPhonon 1.3, with our own scripts for the force constants", "known_error": "In our test of r²SCAN near 300 K on 44 crystals that are bonded in three dimensions, it lay typically 13% above single crystals' measured values and 50% above polycrystals', and one in ten was off by a factor of 2."}, "notes": ["The conductivity is a mean over directions, for the perfect lattice as it is at 0 K, whether or not that survives to this temperature.", "The force constants were fitted to the forces in 118 randomly displaced supercells, with Born charges found by perturbation theory with r²SCAN.", "The strongest bonds set the cubic forces' share, which says little of a loosely held atom.", "The carriers' medians are weighted by the heat that each mode carries, and that of the free path needn't be the product of the other two. These medians follow whichever modes still carry the heat, so more scattering can raise them.", "Branches are counted from the lowest at each wavevector.", "The phonons' mesh has 729 wavevectors, and a listed mode's share of the heat is that of all its equivalent wavevectors together. The modes nearest Γ also stand for the longer waves that the mesh misses, so their shares, and those of the lowest frequencies, depend on the mesh.", "Tunnelling between branches is in the conductivity, and is left out of the shares of the heat and of the medians. Tunnelling isn't calculated again for any figure in grains, with one isotope or without four-phonon scattering.", "The grains' walls are taken to scatter every phonon.", "Wavevectors q are in the reciprocal axes of the conventional cell.", "The remaining notes are on the crystal's structure and ground state.", "In a wide-gap oxide of Ti, V, Nb, Ta, Mo or W, the gap in r²SCAN is typically 0 to 15% below the measured edge of absorption, by our tests."], "values": {"conductivity_W_per_m_K": 4.9, "conductivity_by_axis_W_per_m_K": {"a": 5.1, "b": 3.5, "c": 6.0}, "isotopically_pure_conductivity_W_per_m_K": 4.9, "conductivity_in_100_nm_grains_W_per_m_K": 3.8, "lattice_thermal_diffusivity_mm2_per_s": 1.5, "isochoric_heat_capacity_MJ_per_m3_K": 3.16, "heat_carriers": {"median_free_path_nm": 15, "median_speed_km_per_s": 3.0, "median_lifetime_ps": 4.5, "percent_of_heat_capacity_that_carries_half_the_heat": 1.0}, "frequency_below_which_heat_is_carried_cm-1": {"50%": 76, "90%": 249}, "percent_of_heat_by_frequency_cm-1": {"0 to 50": 28, "50 to 100": 37, "100 to 150": 14, "150 to 200": 8, "200 to 250": 4, "250 to 300": 2, "300 to 350": 2, "350 to 400": 1, "400 to 450": 1, "over 450": 4}, "percent_of_heat_by_branch": {"1": 22, "2": 26, "3": 23, "4": 3, "5": 3, "6": 3, "7 to 36": 21}, "modes_that_carry_the_most_heat": [{"branch": 3, "at": "q = (1/9, 0, 0)", "equivalent_wavevectors": 2, "frequency_cm-1": 50, "speed_km_per_s": 6.5, "lifetime_ps": 19, "percent_of_heat": 3.0}, {"branch": 3, "at": "q = (0, 0, 1/9)", "equivalent_wavevectors": 2, "frequency_cm-1": 49, "speed_km_per_s": 6.6, "lifetime_ps": 20, "percent_of_heat": 3.0}, {"branch": 2, "at": "q = (0, 0, 1/9)", "equivalent_wavevectors": 2, "frequency_cm-1": 28, "speed_km_per_s": 3.9, "lifetime_ps": 47, "percent_of_heat": 2.5}, {"branch": 3, "at": "q = (0, 1/9, 0)", "equivalent_wavevectors": 2, "frequency_cm-1": 40, "speed_km_per_s": 6.2, "lifetime_ps": 21, "percent_of_heat": 2.4}, {"branch": 2, "at": "q = (1/9, 0, 0)", "equivalent_wavevectors": 2, "frequency_cm-1": 29, "speed_km_per_s": 3.8, "lifetime_ps": 40, "percent_of_heat": 2.2}, {"branch": 1, "at": "q = (1/9, 1/9, 0)", "equivalent_wavevectors": 4, "frequency_cm-1": 30, "speed_km_per_s": 2.9, "lifetime_ps": 40, "percent_of_heat": 1.9}, {"branch": 2, "at": "q = (1/9, 1/9, 0)", "equivalent_wavevectors": 4, "frequency_cm-1": 36, "speed_km_per_s": 3.9, "lifetime_ps": 21, "percent_of_heat": 1.9}, {"branch": 3, "at": "q = (0, 1/9, 1/9)", "equivalent_wavevectors": 4, "frequency_cm-1": 61, "speed_km_per_s": 6.0, "lifetime_ps": 8.9, "percent_of_heat": 1.8}], "heat_capacity_weighted_anharmonic_linewidth_percent_of_frequency": 4.0, "cubic_forces_at_classical_thermal_displacements_percent_of_harmonic": 21, "four_phonon_percent_of_heat_carrying_phonons_scattering": 8, "tunnelling_percent_of_conductivity": 13}, "structure": {"cell": {"a": 4.859, "b": 5.797, "c": 5.153, "beta": 91.02}, "sites": [["In", "2e", 0, 0.1812, 0.25], ["Nb", "2f", 0.5, 0.6783, 0.25], ["O", "4g", 0.2404, 0.1188, 0.5985], ["O", "4g", 0.2851, 0.3974, 0.0615]], "relaxed_in": "r²SCAN", "starting_structure": "a measured one from the Crystallography Open Database"}, "ground_state": {"method": "r²SCAN", "program": "dft", "energy_above_hull_meV_per_atom": 0, "magnetic_order": "none"}, "notes_on_the_results": {"notes": ["The conductivity would be 8% higher without four-phonon scattering, and unchanged in the relaxation-time approximation.", "Our own correction for the longest sound waves, which phono3py's mesh samples poorly, gives 12% of the conductivity.", "A separate calculation of its harmonic spectrum, by frozen waves, found no imaginary mode at its own wavevectors."]}, "run_times": {"this_property": ["Drawing of randomly displaced supercells: 1 s on 4 vCPUs (Intel Xeon).", "r²SCAN single point, 36 runs: from 9 s (60 atoms, 2×2×2 k-mesh) to 48 s (60 atoms, 12 k-points) on 16 vCPUs, summing to 14 min.", "r²SCAN single point, 86 runs: from 8 s (36 atoms, 2×2×2 k-mesh) to 85 s (60 atoms, 6 k-points) on 4 vCPUs, summing to 33 min.", "r²SCAN DFPT permittivity and Born charges with their ground state (12 atoms, 72 k-points, 288-point k-mesh for the field's response in a reduced basis): 2.0 min on 16 vCPUs (AMD EPYC).", "phono3py and FourPhonon, phonon Boltzmann transport with three-phonon scattering and randomly sampled four-phonon processes, after a fit of force constants to given forces (12 atoms, 729 three-phonon q-points): 8.7 min on 16 vCPUs (AMD EPYC).", "Together these used 8.8 vCPU-hours."]}}